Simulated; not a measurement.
{"formula": "Sc4Sb3Se", "space_group": "Cmmm", "property": "surface energy and work function", "of": {"face": "(1 1 0)", "termination": "half a plane of SbSe, with 2 Sc at 1.64 Å beneath it as cut"}, "method": {"name": "r²SCAN on a slab", "program": "dft", "known_error": "In our r²SCAN tests, work functions were 0.2 eV too low on average and up to 0.7 (37 faces of 16 crystals), and five elements' mean surface energies within 21% of measurement; compounds' are untested."}, "notes": ["The surface stress is rough: in our test on one face of a metal, it went from 0.8 to 1.9 N/m with the mesh and the thickness.", "The cut leaves half of one plane on each side, and a face that ends in a whole plane can have very different values.", "The slab is bare and stoichiometric. A learned potential (PET-OMat) chose its cut and starting positions, from which r²SCAN relaxed it. A reconstruction may have been missed, and no other thickness was tried.", "The values leave out spin–orbit coupling."], "values": {"surface_energy_J_per_m2": 1.17, "work_function_eV": 4.71, "tensile_surface_stress_averaged_over_directions_N_per_m": -0.5, "outer_atoms_move_out_from_slab_middle_A": {"Se": -0.18, "Sb": 0.15}}, "structure": {"cell": {"a": 8.191, "b": 11.557, "c": 4.09}, "sites": [["Sc", "4g", 0.2444, 0, 0], ["Sc", "4j", 0, 0.2464, 0.5], ["Sb", "2c", 0.5, 0, 0.5], ["Sb", "4e", 0.25, 0.25, 0], ["Se", "2d", 0, 0, 0.5]], "relaxed_in": "r²SCAN", "starting_structure": "a calculated one from the Alexandria database", "slab": {"atoms": 32, "thickness_A": 13.4, "surface_cell": {"a": 7.08, "b": 8.18, "gamma": 90.0}}}, "ground_state": {"method": "r²SCAN", "program": "dft", "energy_above_hull_meV_per_atom": 15, "magnetic_order": "none"}, "notes_on_the_results": {"notes": ["The cut breaks 10.4 Sc–Sb (2.89 Å) and 10.4 Sc–Se (2.85 to 2.86 Å) bonds per nm², for the two new faces together."]}, "run_times": {"this_property": ["The learned potential PET-OMat, first guess at the structure, which DFT may not use (8 atoms): 10 s on 4 vCPUs (AMD EPYC).", "The learned potential PET-OMat, screening and relaxations of candidate slabs, 3 runs (at most 112 atoms): from 25 s (1 face) to 1.7 min (13 faces) on 16 vCPUs, summing to 2.6 min.", "r²SCAN relaxation in a fixed cell (32 atoms, 25 k-points, cell with vacuum, 4 steps): 4 s on one H100 GPU.", "r²SCAN relaxation in a fixed cell (24 atoms, 45 k-points, cell with vacuum, 4 steps): 1.8 min on 4 vCPUs (Intel Xeon 6975P-C).", "r²SCAN single point, 4 runs: from 68 s (8 atoms, 1,176 k-points) to 96 s (8 atoms, 1,127 k-points) on 4 vCPUs (Intel Xeon), summing to 5.7 min.", "r²SCAN relaxation in a fixed cell (32 atoms, 30 k-points, cell with vacuum, 5 steps): 57 s on 16 vCPUs (AMD EPYC).", "r²SCAN single point, 2 runs: 30 s (16 atoms, 560 k-points) and 64 s (32 atoms, 56 k-points, cell with vacuum) on 16 vCPUs (AMD EPYC).", "Together these used 1.9 vCPU-hours and 4 s of an H100.", "These runs were for 3 cuts of its faces together."]}}